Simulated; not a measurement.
{"formula": "CaIn2CrF6", "space_group": "Pmmn", "property": "effective masses", "method": {"name": "r²SCAN+U without spin–orbit coupling or phonons, as the bare bands' conductivity masses, averaged over each edge's carriers at 300 K", "program": "The DFT code and BoltzTraP2 26.3.1"}, "notes": ["A carrier's mass is the harmonic mean over directions.", "The distance to the next band is the least at one k-point, among the states within 0.1 eV of the edge.", "The masses are averaged over magnetic domains.", "Spin–orbit coupling on its heavy atoms can change the masses markedly.", "The moments are held in their order, which a real crystal may have lost at 300 K. Another order, even of nearly the same energy, can halve or double a heavy mass.", "These masses can depend strongly on the U, and with the same U two codes differed by a quarter in one of our tests. Real carriers in such a crystal may hop as small polarons, which are left out.", "The remaining notes are on the crystal's structure and ground state.", "In our tests on five chlorides and bromides, the gap in r²SCAN with a U was up to 1.5 eV too narrow. We have tested no fluoride, whose gap may be several eV too narrow.", "r²SCAN+U can choose the wrong magnetic order, or give one to a crystal that really has none."], "caution": "Some of these results are doubtful; see the notes after them.", "structure": {"origin_choice": 2, "cell": {"a": 5.843, "b": 9.351, "c": 6.121}, "sites": [["Ca", "2a", 0.25, 0.25, 0.2471], ["In", "4e", 0.25, 0.0211, 0.7175], ["Cr", "2b", 0.25, 0.75, 0.2397], ["F", "4e", 0.25, 0.0153, 0.3362], ["F", "4f", 0.5007, 0.25, 0.5365], ["F", "4f", 0.5104, 0.25, 0.9848]], "relaxed_in": "r²SCAN+U (U = 1 eV on Cr)", "starting_structure": "a calculated one from the Alexandria database"}, "values": {"electron_mass_mₑ": 0.61, "electron_masses_by_direction_mₑ": {"along b": 0.52, "along a": 0.65, "along c": 0.68}, "electron_density_of_states_mass_mₑ": 0.87, "effective_density_of_conduction_states_at_300_K_per_cm3": 2e+19, "distance_to_the_next_conduction_band_of_its_spin_eV": 0.0, "hole_mass_mₑ": 20, "hole_masses_by_direction_mₑ": {"along c": 17, "along a": 19, "along b": 24}, "hole_density_of_states_mass_mₑ": 14, "effective_density_of_valence_states_at_300_K_per_cm3": 1.3e+21, "distance_to_the_next_valence_band_of_its_spin_eV": 0.0}, "ground_state": {"method": "r²SCAN+U", "program": "dft", "energy_above_hull_meV_per_atom": 123, "magnetic_order": "antiferromagnetic"}, "notes_on_the_results": {"notes": ["The magnetic cell is twice as large as the crystal's primitive cell. That folds the bands, so the next band can be the same one, brought from another wavevector."], "on_the_method": {"known_error": "We have no test on magnets or on bands as narrow as its holes', whose masses depend strongly on the functional and the U, and whose real carriers often hop as small polarons."}}, "run_times": {"this_property": ["r²SCAN+U single point with band energies, 6 runs (40 atoms, 60 k-points, spin-polarised): from 60 s (bands at 33 k-points) to 5.9 min (bands at 320 k-points) on 16 vCPUs (AMD EPYC), summing to 21 min.", "BoltzTraP2, band interpolation and Boltzmann transport (40 atoms, 12 bands, 716 irreducible k-points): 15 s on 4 vCPUs (AMD EPYC).", "Together these used 5.6 vCPU-hours."]}}